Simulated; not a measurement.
{"material": "amorphous SiO₂/largely crystalline HfO₂ with an oxide layer of Pa", "family": "dipole layers between amorphous silica and largely crystalline hafnia", "design": {"dopant": "Pa", "codopant": null, "share": 50}, "added_cations_1e14_per_cm2": {"Pa": 7.26}, "method": "Learned potentials made this structure. NEP89 quenched the two films, and PET-MAD relaxed them, and then, with every mass set to 25 u, melted the middle of the stack at 5000 K, held it at 3200 K for 4.5 ps, cooled it to 1400 K in 9 ps and then to 100 K, and relaxed it. r²SCAN at 500 eV (PAW, Γ point, dipole correction) then relaxed it for up to 12 steps, towards 0.12 eV/Å. Atoms tagged 0 stayed where the potentials put them, and those tagged 2 moved as one body. The undoped stacks' and crystalline oxides' values were calculated beforehand in the DFT code, with the same PAW files. A threshold shift is the vacuum step of a blank, which is the same stack with a layer of HfO₂, less this stack's.", "check_against_measurements": "This method missed its check: for six elements, differences between mean shifts were 0.32 V off, where 0.25 was allowed and predicting no change gives 0.44. That supports a large change's direction, and not its size. The other quantities are unchecked. No measured shift was compared for Pa.", "limits": "There is no silicon channel, gate metal or fixed charge, and the layer was put at the interface by hand. The potentials have no explicit long-range electrostatics. PET-MAD's energies favour large dipoles more than r²SCAN's do, so it probably exaggerates differences between layers. The slab's free faces can set its gap. The melt's height is fixed by an assumed volume for each oxide, which the added thickness mostly repeats.", "note": "This is one small glass. Its step scatters from glass to glass by 0.6 to 1.2 V, depending on the layer, so only the mean of many is a prediction. A state's shares are as the DFT code divides it among the atoms, and another division would give other shares.", "zero_of_the_shifts": "The blank only adds HfO₂ to HfO₂, which should shift nothing, yet its vacuum step lies 0.26 ± 0.05 V from that of the stack with no layer, for an unknown cause. So the zero of these shifts is unsure by about that much, and those from the blank were mostly more negative than the measured ones.", "threshold_shift_of_all_cells_V": {"mean": -0.263, "standard_error": 0.056, "cells": 127, "mean_from_the_stack_with_no_layer": 0.001}, "r2SCAN": {"vacuum_step_hafnia_less_silica_eV": -1.306, "slab_gap_eV": 2.877, "highest_filled_state_shares": {"O": 0.94, "Si": 0.0, "Hf": 0.03, "Pa": 0.04}, "lowest_empty_state_shares": {"O": 0.09, "Si": 0.0, "Hf": 0.0, "Pa": 0.9}, "threshold_shift_V": 0.076, "largest_force_left_eV_per_angstrom": 0.062, "dopants": {"Pa": {"effective_coordination_number": 5.81, "oxygen_bond_angstrom": 2.206, "share_of_its_oxygens_on_Si": 0.14, "share_of_its_oxygens_on_Hf": 0.71}}, "Si_O_Si_bridges": 45, "oxygens_on_one_Si": 6, "O_O_bonds": 0}, "structure_from_the_learned_potentials": {"cell_angstrom": [10.5, 10.5, 30.0], "elements": "O Si O O Si Si O O O O O Si O Si O Si O O Si O O O O Si Si O Si O Si O Si O O O Si Si O O Si O O O Si O Si O Si Si Si O O O Si Si O O O Si O O O O O O O Si O O O O O O O O O Hf Hf O O O O O O O O Hf O O O O O O O Hf O O O O O O Hf Hf O O O O Hf O Hf Hf O O O Hf Hf O O O O Hf O O O Hf O Hf O O O Hf Hf Hf O Hf O Hf O Hf Hf Hf Hf O O Hf Pa O O O Pa O O O O O O O O Pa Pa Pa O O O Pa O O O Pa O O Pa O", "tags": "1000001100100110001011011011110010101011100100010011000011100010000010102122111222221221122212122111122111111221111212211121222222222211112211111111111111111111111111111111", "positions_angstrom": [[8.308, 9.548, 9.834], [5.124, 1.172, 6.434], [5.323, 3.706, 8.772], [8.865, 1.651, 6.136], [7.66, 2.62, 6.655], [10.136, 1.412, 7.107], [7.519, 1.702, 12.707], [3.993, 0.475, 10.534], [8.237, 4.099, 6.403], [4.528, 6.225, 8.778], [0.089, 8.636, 12.401], [8.641, 9.618, 8.263], [7.549, 8.554, 5.412], [3.89, 2.56, 13.384], [2.798, 2.693, 12.217], [0.167, 6.698, 8.798], [8.772, 8.165, 7.561], [3.753, 8.69, 9.239], [2.988, 10.047, 9.669], [9.89, 0.076, 7.985], [9.739, 4.304, 10.294], [4.905, 1.376, 12.858], [0.75, 8.021, 8.001], [9.627, 7.571, 11.711], [1.598, 9.276, 12.364], [2.434, 0.303, 8.297], [7.162, 8.877, 10.784], [8.076, 8.01, 11.802], [2.225, 3.664, 11.082], [3.32, 4.398, 10.183], [5.025, 7.752, 8.822], [9.002, 6.321, 5.593], [6.136, 1.844, 10.494], [10.246, 2.674, 8.135], [9.037, 2.033, 12.362], [6.013, 2.256, 8.968], [9.771, 1.188, 13.528], [3.163, 4.462, 7.374], [10.262, 2.833, 9.766], [1.248, 4.732, 11.851], [6.226, 9.932, 11.567], [3.552, 1.296, 6.053], [1.809, 5.321, 7.072], [1.682, 0.142, 13.213], [9.44, 5.14, 6.621], [1.423, 5.681, 8.625], [2.34, 0.419, 6.688], [10.138, 4.713, 11.828], [8.935, 7.883, 5.953], [7.305, 10.165, 7.539], [1.885, 9.551, 10.773], [9.384, 3.621, 12.768], [4.047, 4.688, 8.766], [1.264, 8.144, 6.452], [5.156, 1.198, 8.071], [0.493, 4.634, 6.352], [6.216, 7.906, 9.908], [5.325, 0.778, 11.408], [9.478, 1.81, 10.792], [9.471, 5.82, 8.099], [0.996, 1.225, 6.282], [10.416, 8.448, 5.549], [9.6, 6.109, 12.489], [2.024, 6.709, 6.206], [6.22, 2.295, 5.943], [6.49, 9.203, 6.491], [7.465, 2.416, 8.26], [5.609, 8.139, 7.346], [10.207, 7.177, 10.251], [2.268, 9.375, 6.165], [1.332, 2.721, 10.118], [5.518, 10.246, 5.756], [4.444, 5.022, 24.538], [0.832, 4.633, 20.926], [6.928, 10.27, 22.771], [8.403, 3.271, 24.157], [9.152, 7.118, 20.427], [3.453, 4.758, 20.068], [10.074, 3.178, 18.97], [1.678, 3.268, 22.772], [4.446, 8.52, 24.535], [6.926, 3.272, 22.775], [9.651, 3.279, 22.57], [4.446, 1.52, 24.535], [8.388, 4.192, 17.094], [5.814, 5.022, 23.065], [4.404, 10.273, 22.578], [7.015, 3.353, 19.472], [8.258, 8.937, 20.465], [1.679, 6.767, 22.774], [2.004, 1.516, 24.585], [9.698, 1.523, 24.524], [4.464, 3.799, 16.282], [0.565, 5.018, 23.057], [10.196, 9.434, 18.498], [7.258, 8.522, 24.586], [2.003, 5.015, 24.587], [4.751, 2.835, 18.507], [7.25, 3.384, 14.996], [4.716, 10.39, 18.837], [2.324, 3.817, 16.153], [0.568, 8.517, 23.054], [4.4, 6.773, 22.579], [5.741, 5.088, 21.032], [3.222, 1.908, 20.539], [0.345, 9.026, 15.426], [3.68, 10.329, 20.537], [3.106, 8.167, 20.328], [6.712, 10.104, 19.804], [0.569, 1.517, 23.054], [7.259, 1.52, 24.585], [4.597, 3.984, 13.565], [5.302, 6.865, 18.732], [9.97, 10.368, 20.374], [8.828, 3.099, 20.473], [2.004, 8.519, 24.585], [1.789, 10.311, 19.751], [6.928, 6.77, 22.775], [1.681, 10.268, 22.769], [6.22, 7.461, 17.133], [7.061, 9.281, 17.876], [8.302, 0.994, 20.046], [9.697, 5.023, 24.531], [6.396, 3.588, 17.494], [9.699, 8.519, 24.526], [8.404, 6.769, 24.158], [4.399, 3.276, 22.58], [9.651, 6.772, 22.57], [7.257, 5.02, 24.588], [3.149, 3.267, 24.164], [8.405, 10.269, 24.155], [5.816, 1.52, 23.064], [9.654, 10.271, 22.57], [3.151, 10.267, 24.161], [0.257, 8.504, 20.972], [5.068, 3.202, 20.4], [6.312, 5.49, 16.522], [4.407, 6.543, 20.409], [3.15, 6.767, 24.164], [5.817, 8.521, 23.063], [1.499, 8.387, 19.161], [4.712, 7.46, 15.746], [2.769, 5.656, 15.209], [4.842, 5.352, 15.008], [9.853, 5.261, 17.996], [10.044, 5.777, 15.759], [0.716, 2.978, 15.337], [2.516, 8.246, 13.262], [4.201, 1.087, 16.862], [2.697, 10.116, 15.997], [6.647, 1.711, 17.001], [2.196, 7.72, 17.407], [0.219, 1.683, 20.962], [7.917, 7.428, 15.882], [7.799, 9.843, 14.961], [9.513, 0.788, 16.275], [5.712, 1.274, 20.931], [8.239, 5.46, 14.879], [9.026, 9.215, 16.64], [2.48, 8.002, 15.422], [8.805, 5.123, 20.391], [3.134, 2.138, 14.781], [1.527, 4.593, 17.813], [1.762, 3.309, 19.758], [6.562, 5.872, 13.924], [0.347, 6.704, 19.291], [8.427, 6.889, 18.445], [0.849, 0.909, 15.021], [5.576, 8.801, 20.908], [5.302, 0.353, 15.403], [7.341, 1.314, 14.89], [2.395, 2.101, 17.435]]}, "structure_after_r2SCAN": {"cell_angstrom": [10.5, 10.5, 30.0], "elements": "O Si O O Si Si O O O O O Si O Si O Si O O Si O O O O Si Si O Si O Si O Si O O O Si Si O O Si O O O Si O Si O Si Si Si O O O Si Si O O O Si O O O O O O O Si O O O O O O O O O Hf Hf O O O O O O O O Hf O O O O O O O Hf O O O O O O Hf Hf O O O O Hf O Hf Hf O O O Hf Hf O O O O Hf O O O Hf O Hf O O O Hf Hf Hf O Hf O Hf O Hf Hf Hf Hf O O Hf Pa O O O Pa O O O O O O O O Pa Pa Pa O O O Pa O O O Pa O O Pa O", "tags": "1000001100100110001011011011110010101011100100010011000011100010000010102122111222221221122212122111122111111221111212211121222222222211112211111111111111111111111111111111", "positions_angstrom": [[8.34, 9.525, 9.835], [5.124, 1.172, 6.434], [5.323, 3.706, 8.772], [8.865, 1.651, 6.136], [7.66, 2.62, 6.655], [10.136, 1.412, 7.107], [7.715, 1.536, 12.745], [4.031, 0.455, 10.47], [8.237, 4.099, 6.403], [4.528, 6.225, 8.778], [0.112, 8.635, 12.384], [8.641, 9.618, 8.263], [7.549, 8.554, 5.412], [4.011, 2.449, 13.24], [2.843, 2.6, 12.136], [0.167, 6.698, 8.798], [8.772, 8.165, 7.561], [3.753, 8.69, 9.239], [2.988, 10.045, 9.648], [9.89, 0.076, 7.985], [9.795, 4.297, 10.288], [4.962, 1.241, 12.767], [0.75, 8.021, 8.001], [9.662, 7.545, 11.719], [1.64, 9.235, 12.304], [2.434, 0.303, 8.297], [7.204, 8.807, 10.754], [8.105, 7.944, 11.779], [2.288, 3.629, 11.062], [3.363, 4.428, 10.203], [5.025, 7.752, 8.822], [9.002, 6.321, 5.593], [6.2, 1.796, 10.474], [10.246, 2.674, 8.135], [9.196, 1.991, 12.395], [6.013, 2.256, 8.968], [10.002, 1.266, 13.605], [3.163, 4.462, 7.374], [10.33, 2.829, 9.755], [1.316, 4.671, 11.87], [6.255, 9.851, 11.515], [3.552, 1.296, 6.053], [1.809, 5.321, 7.072], [1.782, 0.064, 13.206], [9.44, 5.14, 6.621], [1.423, 5.681, 8.625], [2.34, 0.419, 6.688], [10.21, 4.697, 11.811], [8.935, 7.883, 5.953], [7.305, 10.165, 7.539], [1.859, 9.58, 10.724], [9.454, 3.618, 12.77], [4.047, 4.688, 8.766], [1.264, 8.144, 6.452], [5.156, 1.198, 8.071], [0.493, 4.634, 6.352], [6.25, 7.859, 9.871], [5.379, 0.692, 11.331], [9.627, 1.797, 10.823], [9.471, 5.82, 8.099], [0.996, 1.225, 6.282], [10.416, 8.448, 5.549], [9.711, 6.089, 12.502], [2.024, 6.709, 6.206], [6.22, 2.295, 5.943], [6.49, 9.203, 6.491], [7.465, 2.416, 8.26], [5.609, 8.139, 7.346], [10.227, 7.157, 10.255], [2.268, 9.375, 6.165], [1.414, 2.748, 10.031], [5.518, 10.246, 5.756], [4.981, 4.924, 24.283], [1.252, 4.434, 20.646], [7.466, 10.173, 22.516], [8.94, 3.174, 23.903], [9.705, 7.068, 20.198], [3.902, 4.612, 19.949], [10.551, 3.076, 18.653], [2.216, 3.17, 22.517], [4.983, 8.422, 24.28], [7.463, 3.174, 22.52], [10.188, 3.182, 22.315], [4.984, 1.423, 24.28], [8.749, 4.303, 16.955], [6.351, 4.924, 22.81], [4.941, 10.175, 22.323], [7.506, 3.225, 19.237], [8.784, 8.869, 20.191], [2.216, 6.67, 22.519], [2.541, 1.418, 24.33], [10.236, 1.426, 24.269], [4.825, 3.568, 15.997], [1.102, 4.921, 22.802], [10.751, 9.331, 18.275], [7.795, 8.425, 24.331], [2.54, 4.918, 24.332], [5.14, 2.842, 18.296], [7.564, 3.165, 15.104], [5.186, 10.294, 18.568], [2.698, 3.747, 15.967], [1.105, 8.419, 22.8], [4.937, 6.676, 22.325], [6.264, 5.004, 20.77], [3.753, 1.778, 20.337], [0.783, 8.899, 15.327], [4.217, 10.201, 20.312], [3.621, 8.055, 20.125], [7.23, 10.035, 19.53], [1.106, 1.42, 22.799], [7.796, 1.422, 24.33], [4.754, 3.859, 13.329], [5.689, 6.761, 18.484], [10.5, 10.292, 20.115], [9.362, 3.021, 20.194], [2.541, 8.422, 24.331], [2.327, 10.213, 19.516], [7.465, 6.673, 22.521], [2.218, 10.171, 22.514], [6.478, 7.369, 16.826], [7.502, 9.081, 17.636], [8.838, 0.922, 19.798], [10.234, 4.926, 24.276], [6.846, 3.436, 17.25], [10.236, 8.422, 24.271], [8.942, 6.672, 23.904], [4.936, 3.179, 22.325], [10.188, 6.674, 22.315], [7.794, 4.923, 24.333], [3.686, 3.169, 23.909], [8.942, 10.172, 23.901], [6.353, 1.423, 22.809], [10.191, 10.174, 22.315], [3.688, 10.17, 23.906], [0.785, 8.442, 20.742], [5.598, 3.102, 20.173], [6.564, 5.367, 16.33], [4.853, 6.376, 20.183], [3.688, 6.669, 23.909], [6.354, 8.424, 22.808], [2.025, 8.282, 18.945], [5.039, 7.382, 15.426], [3.153, 5.548, 15.038], [5.189, 5.172, 14.758], [10.433, 5.172, 17.814], [10.461, 5.789, 15.717], [0.985, 2.938, 15.32], [2.623, 8.155, 13.053], [4.583, 1.007, 16.711], [3.122, 10.008, 15.869], [6.971, 1.475, 16.972], [2.64, 7.554, 17.183], [0.77, 1.608, 20.688], [8.192, 7.191, 15.683], [8.216, 9.56, 14.891], [9.828, 0.528, 16.192], [6.238, 1.161, 20.67], [8.571, 5.202, 14.834], [9.472, 8.812, 16.539], [2.837, 7.92, 15.204], [9.301, 5.073, 19.977], [3.3, 2.018, 14.656], [2.081, 4.508, 17.687], [2.288, 3.112, 19.552], [6.946, 5.581, 13.752], [0.923, 6.6, 19.172], [9.182, 6.988, 18.137], [1.152, 0.86, 15.058], [6.105, 8.764, 20.639], [5.678, 0.359, 15.168], [7.779, 1.02, 14.914], [2.759, 1.984, 17.256]]}, "run_times": ["melt and quench of 2 cells with the learned potential PET-MAD, 64 runs (172 atoms): 2,159 to 5,336 s each on 4 vCPUs (AMD EPYC, Intel Xeon).", "r²SCAN relaxation, 128 runs (172 atoms): 265 to 5,356 s each on 16 vCPUs (AMD EPYC, Intel Xeon).", "HSE06 single point, 4 runs (172 atoms): 489 to 1,378 s each on 16 vCPUs (AMD EPYC, Intel Xeon)."]}